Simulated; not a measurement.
{"formula": "Cs2KMnF6", "space_group": "I4/mmm", "property": "relaxed structure and ground state", "method": {"name": "r²SCANh", "program": "dft", "in_general": "The crystal is relaxed with density functional theory in a plane-wave PAW code, using r²SCANh, a hybrid of r²SCAN with a tenth of exact exchange, with spin. DFT starts from a learned potential's guess (PET-MAD or PET-OMat) where that lies near the starting structure, and from the starting structure too where the guess goes far. A few collinear magnetic orders are tried wherever a moment survives, and the relaxation keeps the starting symmetry unless such an order lowers it. All this is at 0 K, for perfectly ordered crystals, without zero-point energy, spin–orbit coupling, a Hubbard U or long-range dispersion forces. Here r²SCAN relaxes each crystal first and searches its magnetic orders. r²SCANh then relaxes it again on a coarser k-mesh, and its energy is corrected to the usual mesh by the change that r²SCAN shows between the two. That leaves an error of about 2 meV per atom in an insulator, and up to 20 in a metal. Where both functionals give a crystal no moments and a gap of over 0.15 eV, and r²SCAN shows that the coarser mesh displaces its structure, that is corrected in the same way."}, "values": {"volume_Å3_per_atom": 18.39, "density_g_per_cm3": 4.28, "formation_energy_eV_per_atom": -3.073, "band_gap_eV": 2.66, "least_direct_gap_eV": 2.68, "magnetic_order": "ferromagnetic", "net_spin_moment_μB_per_formula_unit": 4.0, "largest_atomic_spin_moment_μB": 3.29}, "structure": {"cell": {"a": 6.283, "c": 9.318}, "sites": [["Cs", "4d", 0, 0.5, 0.25], ["K", "2a", 0, 0, 0], ["Mn", "2b", 0, 0, 0.5], ["F", "4e", 0, 0, 0.2748], ["F", "8h", 0.2901, 0.2901, 0]], "relaxed_in": "r²SCANh", "starting_structure": "a calculated one from the Materials Project", "before_relaxation": {"space_group": "Fm-3m", "cell": {"a": 9.218}, "sites": [["Cs", "8c", 0.25, 0.25, 0.25], ["K", "4a", 0, 0, 0], ["Mn", "4b", 0.5, 0.5, 0.5], ["F", "24e", 0.2842, 0, 0]]}}, "notes_on_the_results": {"notes": ["Relaxed Cs₂KMnF₆: space group I4/mmm, 10 atoms in the primitive cell, 18.39 Å³ per atom, 4.28 g/cm³", "The crystal began in space group Fm-3m with 10 atoms in the primitive cell, and lost some of that symmetry.", "Neighbours: Cs has 12 F (4 at 3.15 and 8 at 3.24 Å) [distorted CsF₁₂ cuboctahedron]. K has 6 F (2 at 2.56 and 4 at 2.58 Å) [KF₆ octahedron]. Mn has 6 F (4 at 1.87 and 2 at 2.10 Å) [MnF₆ octahedron, uneven bonds]. F1 has 1 Mn at 2.10 Å, 1 K at 2.56 Å and 4 Cs at 3.15 Å. F2 has 1 Mn at 1.87 Å, 1 K at 2.58 Å and 4 Cs at 3.24 Å. The shortest Cs–K distance is 3.91 Å and Cs–Mn 3.91 Å.", "Formation energy: −3.073 eV per atom, from bcc Cs (space group Im-3m), bcc K (space group Im-3m), antiferromagnetic δ-Mn (space group Im-3m, not its usual form) and F₂ molecules.", "Magnetism: undecided, since r²SCANh can't rank its best parallel and opposed orders. The results here are for the one that is ferromagnetic, with a net moment of 4.00 μB per formula unit (μ₀M = 0.253 T). The moments within atomic spheres, whose radii are about 0.4 of each atom's shortest bond and so grow with it, are Mn 3.29, F1 0.06 μB. r²SCAN searched the magnetic orders from seven collinear starts, and its best with opposed spins was then relaxed in r²SCANh too. In r²SCANh that lies within 0.1 meV per Mn of parallel spins, which is too little to rank them. In r²SCAN itself, the best order with opposed spins lies within 0.1 meV per Mn of parallel spins.", "r²SCAN had relaxed the crystal to 18.44 Å³ per atom.", "Band gap (r²SCANh): 2.66 eV, indirect, from the zone-boundary point k = (0.5, 0, 0.5) to the zone-boundary point k = (0.5, 0.5, 0.5). Both edges belong to the majority spin. The least direct gap within one spin is 2.68 eV, at the zone-boundary point k = (0.5, 0.5, 0.5). On this structure r²SCAN's gap is 1.19 eV, and its least direct gap within one spin is 1.21 eV. Here k is in the reciprocal axes of the conventional cell."]}, "run_times": {"this_calculation": ["The learned potential PET-OMat, first guess at the structure, which DFT may not use (10 atoms): 10 s on 4 vCPUs (Intel Xeon).", "r²SCAN single point, 16 runs (spin-polarised): from 5 s (10 atoms, 4×4×4 k-mesh) to 14 s (20 atoms, 64 k-points, light settings) on 4 vCPUs (AMD EPYC), summing to 2.1 min.", "r²SCAN single point, 4 runs (20 atoms, 100 k-points, spin-polarised): 6 to 13 s each on 16 vCPUs (AMD EPYC), summing to 36 s.", "r²SCAN relaxation, 3 runs (spin-polarised): from 6 s (10 atoms, 6×6×6 k-mesh, 5 steps) to 24 s (20 atoms, 64 k-points, 9 steps) on 16 vCPUs, summing to 38 s.", "r²SCANh single point, 2 runs (20 atoms, 16 k-points, spin-polarised): 23 to 40 s each on 16 vCPUs.", "PBEsol+U single point, 4 runs (20 atoms, 8 k-points, spin-polarised): 5 to 6 s each on 4 vCPUs (AMD EPYC), summing to 21 s.", "PBEsol+U search for the lowest filling of the orbitals, 2 runs (20 atoms, 8 k-points, spin-polarised, light settings): 8 s each on 4 vCPUs (AMD EPYC).", "r²SCANh single point, 2 runs (20 atoms, 16 k-points, spin-polarised): 71 to 74 s each on 16 vCPUs (AMD EPYC).", "r²SCANh relaxation, 2 runs (20 atoms, 16 k-points, spin-polarised, 6 steps): 63 to 81 s each on 16 vCPUs (AMD EPYC).", "r²SCAN single point with band energies (10 atoms, 200 k-points, bands at 61 k-points, spin-polarised): 15 s on 16 vCPUs (Intel Xeon).", "r²SCAN single point with band energies, 2 runs (10 atoms, 200 k-points, spin-polarised): 8 s (bands at 7 k-points) and 10 s (bands at 36 k-points) on 4 vCPUs (AMD EPYC).", "r²SCANh single point with band energies (10 atoms, 75 k-points, bands at 4 k-points, spin-polarised): 37 s on 16 vCPUs (AMD EPYC).", "Together these used 2.3 vCPU-hours."]}}